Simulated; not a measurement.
{"formula": "CsTa3O6(SeO3)2", "space_group": "P-3m1", "property": "relaxed structure and ground state", "method": {"name": "PBE", "program": "dft", "in_general": "The crystal is relaxed with density functional theory in a plane-wave PAW code, using PBE, a GGA functional, with spin. DFT starts from a learned potential's guess (PET-MAD or PET-OMat) where that lies near the starting structure, and from the starting structure too where the guess goes far. A few collinear magnetic orders are tried wherever a moment survives, and the relaxation keeps the starting symmetry unless such an order lowers it. All this is at 0 K, for perfectly ordered crystals, without zero-point energy, spin–orbit coupling, a Hubbard U or long-range dispersion forces."}, "values": {"volume_Å3_per_atom": 16.55, "density_g_per_cm3": 5.72, "formation_energy_eV_per_atom": -2.147, "band_gap_eV": 2.63, "least_direct_gap_eV": 2.63, "magnetic_order": "none"}, "structure": {"cell": {"a": 5.592, "c": 10.998}, "sites": [["Cs", "1a", 0, 0, 0], ["Ta", "1b", 0, 0, 0.5], ["Ta", "2d", "1/3", "2/3", 0.306], ["Se", "2d", "1/3", "2/3", 0.746], ["O", "6i", 0.166, 0.834, 0.3944], ["O", "6i", 0.4935, 0.5065, 0.8175]], "relaxed_in": "PBE", "starting_structure": "a measured one from the Crystallography Open Database", "before_relaxation": {"space_group": "P-3m1", "cell": {"a": 5.515, "c": 10.571}, "sites": [["Cs", "1a", 0, 0, 0], ["Ta", "1b", 0, 0, 0.5], ["Ta", "2d", "1/3", "2/3", 0.3004], ["Se", "2d", "1/3", "2/3", 0.7527], ["O", "6i", 0.166, 0.834, 0.3913], ["O", "6i", 0.4934, 0.5066, 0.8253]]}}, "measured": ["Measured at an unlisted temperature: a = 5.515 Å and c = 10.571 Å (Cao et al., Inorganic Chemistry, 2015; COD 4343180). The relaxed volume is 7.0% larger. In the measured cell, the relaxed fractional coordinates put every atom within 0.09 Å of its measured place."], "notes_on_the_results": {"notes": ["Relaxed CsTa₃O₆(SeO₃)₂: space group P-3m1, 18 atoms in the primitive cell, 16.55 Å³ per atom, 5.72 g/cm³", "Neighbours: Cs has 12 O at 3.44 Å. Ta1 has 6 O at 1.98 Å [TaO₆ octahedron]. Ta2 has 6 O (3 at 1.89 and 3 at 2.16 Å) [TaO₆ octahedron, uneven bonds, angles 85 to 96°]. Se has 3 O at 1.74 Å [SeO₃ trigonal pyramid]. O1 has 2 Ta at 1.89 and 1.98 Å (175° apart). O2 has 1 Se at 1.74 Å, 1 Ta at 2.16 Å (Se–O–Ta 114°) and 2 Cs at 3.44 Å. The shortest Ta–Ta distance is 3.87 Å.", "Formation energy: −2.147 eV per atom, from bcc Cs (space group Im-3m), bcc Ta (space group Im-3m), trigonal Se (space group P3_121) and O₂ molecules.", "Magnetism: no moments survive from a start with parallel spins.", "Band gap (PBE): 2.63 eV, direct, at Γ."]}, "run_times": {"this_calculation": ["PBE single point, 2 runs (18 atoms): 11 s (48 k-points, spin-polarised) and 12 s (196 k-points) on 4 vCPUs (Intel Xeon).", "PBE relaxation (18 atoms, 48 k-points, 8 steps): 12 s on 4 vCPUs (Intel Xeon).", "PBE single point with band energies, 2 runs (18 atoms, 36 k-points): 6 s (bands at 3 k-points) and 15 s (bands at 51 k-points) on 4 vCPUs (Intel Xeon).", "Together these used 3.7 vCPU-minutes."]}}